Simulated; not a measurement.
{"formula": "Tc2MnBe16", "space_group": "R3m", "property": "vacancy", "of": {"defect": "Mn vacancy", "charge": 0}, "method": {"name": "r²SCAN supercell, relaxed in a fixed cell", "program": "dft", "known_error": "In 25 pure metals the vacancy's energy was 0.3 eV from the measured one on average and up to 1.1 eV off; no alloy or metallic compound was checked, and of magnetic compounds only two oxides, whose O vacancies were 0.3 and 0.9 eV too high."}, "notes": ["It is in an antiferromagnetic supercell of 76 atoms that repeats every 9.2 Å.", "In the compound the chemical potential of Mn is at most its element's, and wherever it is lower, the vacancy costs less by as much.", "The remaining notes are on the crystal's structure and ground state.", "r²SCAN can give a metal moments that are too large, or that the real one lacks, and can choose the wrong order."], "structure": {"cell": {"a": 7.316, "c": 10.566}, "sites": [["Tc", "3a", 0, 0, 0], ["Tc", "3a", 0, 0, 0.3259], ["Mn", "3a", 0, 0, 0.5671], ["Be", "3a", 0, 0, 0.7752], ["Be", "9b", 0.1613, 0.8387, 0.1496], ["Be", "9b", 0.1685, 0.8315, 0.4968], ["Be", "9b", 0.1719, 0.8281, 0.8424], ["Be", "18c", 0.0276, 0.3608, 0.328]], "relaxed_in": "r²SCAN", "starting_structure": "a calculated one from the Alexandria database"}, "values": {"formation_energy_with_its_atom_put_in_its_element_eV": 1.42, "the_same_with_no_atom_moved_eV": 1.74, "element_as": "antiferromagnetic δ-Mn (space group Im-3m, lower in r²SCAN than its usual form)", "change_of_net_moment_muB": 2.4}, "ground_state": {"method": "r²SCAN", "program": "dft", "energy_above_hull_meV_per_atom": 56, "magnetic_order": "antiferromagnetic"}, "notes_on_the_results": {"notes": ["Relaxing moves the nearest atoms: 13 Be by between 0.26 Å inwards and 0.04 Å outwards; 1 Tc by 0.08 Å outwards.", "A learned potential (PET-OMat) gave DFT its first guess, and found no other low minimum by pushing the atoms around this vacancy."]}, "run_times": {"this_property": ["The learned potential PET-OMat, relaxations of a supercell with a vacancy (75 atoms, 1 defect position): 31 s on 16 vCPUs (Intel Xeon).", "r²SCAN relaxation in a fixed cell, 2 runs (3×3×3 k-mesh, spin-polarised): 60 s (76 atoms, 4 steps) and 66 s (75 atoms, 5 steps) on 16 vCPUs.", "r²SCAN single point, 4 runs (spin-polarised): from 17 s (38 atoms, 54 k-points) to 2.9 min (75 atoms, 216 k-points) on 16 vCPUs, summing to 5.0 min.", "Together these used 2.0 vCPU-hours.", "Its runs, timed or not, include those on the perfect crystal, but not any shared ones behind its element's energy."]}}